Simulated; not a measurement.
{"formula": "LaMgPd", "space_group": "Pmma", "property": "relaxed structure and formation energy", "method": {"name": "r²SCAN", "program": "dft", "known_error": "On alloys and other crystals with few anions or none in our tests, it missed measured formation enthalpies by 0.05 eV per atom and volumes by 1.5% on average. Its competing phases and elements may have used any of our builds. Put on one zero, their energies agreed within 0.13 meV per atom in nine of ten, but about one magnetic run in fifty ended in another state."}, "notes": ["A learned potential took the relaxation's first steps, and DFT finished it. No distortion of lower symmetry was looked for, except any that an order of spins or orbitals brings, so the crystal may be unstable against one.", "The hull is built from a list of measured and predicted phases of these elements, in the same method. Most of those were relaxed by a learned potential and then loosely by DFT, which in a few left the potential's cell as it was.", "In our tests the cohesive energies of 22 transition metals missed by 0.4 eV per atom on average, and a compound carries its elements' errors in proportion.", "The states at the Fermi level are averaged over about 0.1 eV.", "A label such as La1 counts that element's sites, in the structure's order.", "The formation energy is relative to double hcp La, hcp Mg and fcc Pd (ferromagnetic in r²SCAN, unlike the real metal; the moments lower that metal by about 10 meV per Pd atom)."], "values": {"formation_energy_eV_per_atom": -0.636, "energy_above_hull_meV_per_atom": 23, "cohesive_energy_eV_per_atom": 3.88, "band_gap_eV": 0.0, "states_at_fermi_level_per_eV_per_atom": 0.66, "unenhanced_sommerfeld_coefficient_mJ_per_K2_per_mol_of_atoms": 1.55, "density_g_per_cm3": 6.1, "volume_Å3_per_atom": 24.46, "magnetic_order": "none", "dimensions_of_bonding": 3, "is_polar": false, "nearest_neighbours_Å": {"Mg–Pd": 2.72, "Pd–Pd": 2.87, "La–Pd": 2.98}, "neighbours": {"La1": "5 Pd (4 at 2.98 and 1 at 3.24 Å) and 6 Mg (2 at 3.43 and 4 at 3.50 Å)", "La2": "5 Pd (2 at 3.14, 2 at 3.17 and 1 at 3.37 Å), 6 Mg (2 at 3.48, 2 at 3.54 and 2 at 3.55 Å) and 1 La at 3.87 Å", "Mg1": "4 Pd (2 at 2.72 and 2 at 3.00 Å), 2 Mg at 3.15 Å and 6 La (2 at 3.43 and 4 at 3.55 Å)", "Mg2": "3 Pd (2 at 2.76 and 1 at 2.98 Å), 2 Mg at 3.15 and 3.26 Å and 6 La (2 at 3.48, 2 at 3.50 and 2 at 3.54 Å)", "Pd1": "6 Mg (2 at 2.72 and 4 at 2.76 Å) and 3 La (1 at 3.24 and 2 at 3.37 Å)", "Pd2": "1 Pd at 2.87 Å, 2 Mg at 2.98 and 3.00 Å and 6 La (2 at 2.98, 2 at 3.14 and 2 at 3.17 Å)"}, "lowest_mixture_of_other_formulas": [{"formula": "La2MgPd2", "space_group": "P4/mbm", "share_of_atoms": 0.556, "formation_energy_eV_per_atom": -0.737, "structure_is_by_analogy": true}, {"formula": "LaMg2Pd", "space_group": "Cmcm", "share_of_atoms": 0.444, "formation_energy_eV_per_atom": -0.54, "structure_is_from": "the Materials Project"}], "energy_above_that_mixture_meV_per_atom": 13}, "structure": {"cell": {"a": 13.866, "b": 4.078, "c": 7.787}, "sites": [["La", "2e", 0.25, 0, 0.1285], ["La", "4i", 0.0403, 0, 0.7623], ["Mg", "2f", 0.25, 0.5, 0.775], ["Mg", "4j", 0.1326, 0.5, 0.4288], ["Pd", "2e", 0.25, 0, 0.5441], ["Pd", "4j", 0.0993, 0.5, 0.0511]], "relaxed_in": "r²SCAN", "before_relaxation": {"source": "a calculated one from the Alexandria database", "space_group": "Pmma", "cell": {"a": 13.787, "b": 4.126, "c": 7.784}, "sites": [["La", "2e", 0.25, 0, 0.1351], ["La", "4i", 0.0408, 0, 0.7636], ["Mg", "2f", 0.25, 0.5, 0.7826], ["Mg", "4j", 0.1313, 0.5, 0.4314], ["Pd", "2e", 0.25, 0, 0.5504], ["Pd", "4j", 0.0992, 0.5, 0.0554]]}}, "notes_on_the_results": {"notes": ["The crystal lies 23 meV per atom above another structure of this formula, one from the Materials Project in space group P-62m. That structure has a formation energy of −0.659 eV per atom and 24.1 Å³ per atom, and is listed with 9 atoms in its primitive cell. On its own mesh of k-points, that structure's gap is zero in r²SCAN. The Materials Project or the COD lists a sample in that space group.", "No lower state came from starting with parallel or opposed spins."]}, "run_times": {"relaxation_and_ground_state": ["The learned potential PET-MAD, first guess at the structure, which DFT may not use (18 atoms): 15 s on 4 vCPUs (AMD EPYC).", "r²SCAN single point, 3 runs (18 atoms): from 32 s (80 k-points, light settings) to 49 s (30 k-points, spin-polarised) on 4 vCPUs (Intel Xeon), summing to 1.9 min.", "r²SCAN single point, 10 runs: from 18 s (18 atoms, 80 k-points, spin-polarised, light settings) to 56 s (36 atoms, 48 k-points, spin-polarised, light settings) on 16 vCPUs (Intel Xeon), summing to 5.7 min.", "r²SCAN relaxation (18 atoms, 135 k-points, 6 steps): 35 s on 16 vCPUs (Intel Xeon).", "r²SCAN single point with band energies (18 atoms, 112 k-points, bands at 124 k-points): 45 s on 16 vCPUs (Intel Xeon).", "Together these used 2.0 vCPU-hours."]}}